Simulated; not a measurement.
{"formula": "K2NaNpSe4", "space_group": "P2/m", "property": "band gap", "method": {"name": "HSE06, without phonons or spin–orbit coupling", "program": "dft", "known_error": "We have no test on such magnets, and in our tests on four magnetic dioxides of actinides HSE06 missed the measured gap by 0.3 eV on average."}, "notes": ["Whether the gap is direct is judged in the zone of the magnetic cell, which is twice as large as the crystal's primitive cell and folds its bands.", "Spin–orbit coupling, which is left out, splits a partly filled f shell, and may change this gap markedly.", "The remaining notes are on the crystal's structure and ground state.", "A partly filled 5f shell has several states in r²SCAN, and a calculation can end in one that is up to 0.1 eV per atom above the lowest, with another gap and another ranking of the magnetic orders.", "The ground state's moments on neptunium are the spins alone, without the orbital moments that spin–orbit coupling brings. The real moments on neptunium, and their order, may be quite different, or they may vanish.", "r²SCAN puts the filled 5f levels of neptunium too high and the empty ones too low, so the real gap may be much wider than r²SCAN's.", "r²SCAN+rVV10 can choose the wrong magnetic order, or give one to a crystal that really has none."], "structure": {"cell": {"a": 7.261, "b": 4.26, "c": 7.841, "beta": 107.74}, "sites": [["K", "1a", 0, 0, 0], ["K", "1e", 0.5, 0.5, 0], ["Na", "1f", 0, 0.5, 0.5], ["Np", "1g", 0.5, 0, 0.5], ["Se", "2m", 0.2669, 0, 0.7042], ["Se", "2n", 0.2805, 0.5, 0.2942]], "relaxed_in": "r²SCAN+rVV10", "starting_structure": "a calculated one from the Alexandria database"}, "values": {"band_gap_eV": 0.93, "gap_type": "indirect", "least_direct_gap_eV": 1.07, "band_gap_with_spin_orbit_eV": null}, "ground_state": {"method": "r²SCAN+rVV10", "program": "dft", "energy_above_hull_meV_per_atom": 72, "band_gap_eV": 0.65, "band_gap_with_spin_orbit_eV": 0.58, "magnetic_order": "antiferromagnetic"}, "notes_on_the_results": {"notes": ["HSE06 with spin–orbit coupling isn't set up here for magnets. The change that the coupling makes in r²SCAN+rVV10 would leave a gap of 0.86 eV, but what it does to this partly filled shell there needn't hold in HSE06."]}, "run_times": {"this_property": ["HSE06 single point with band energies, 2 runs (16 atoms, 18 k-points, bands at 8 k-points, spin-polarised): 16 to 35 min each on 16 vCPUs (Intel Xeon).", "PBEsol+U single point, 6 runs (16 atoms, 6 k-points, spin-polarised): 21 to 47 s each on 4 vCPUs (Intel Xeon), summing to 3.6 min.", "PBEsol+U search for the lowest filling of the orbitals (16 atoms, 6 k-points, spin-polarised, light settings): 1.7 min on 4 vCPUs (Intel Xeon).", "Together these used 14 vCPU-hours."]}}